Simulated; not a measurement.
{"material": "amorphous Al₆₈Mg₂₃B₉ oxynitride with 9% N", "family": "silicate glasses and oxynitrides", "design": {"base": "Al", "second": "B", "second_percent": 9, "third": "Mg", "third_percent": 23, "fourth": null, "fourth_percent": 0, "nitrogen": 9}, "nominal_atomic_percent": {"Al": 29.24, "B": 3.87, "Mg": 9.89, "N": 5.13, "O": 51.87}, "method": "One cell of this glass, which learned potentials quenched from the melt and DFT then relaxed. One cell's values scatter about the glass's. Springs kept the hot anions from pairing. So fast a quench leaves more disorder than a real glass has, and the composition may really crystallise or unmix. VASP then calculated the cells in r²SCAN+rVV10 at one k-point, without spin. A cell counts as relaxed if no force is over 0.15 eV/Å. A learned potential proposes how the ions follow a strain or a field, and directions in which it slides are pinned. That can leave one cell's modulus a fifth too high. The moduli are Voigt's averages, an upper bound. Neighbours are counted within 1.32 times the cation's usual distance to its three nearest anions, and their means are over the cations. The mean bond length averages each kind of bond's median. The formation energy is from the elements' crystals and molecules, whose runs had their own cutoff and k-meshes, with no correction. The electrons' responses are plain r²SCAN's. The spectrum is of independent electrons on a finer mesh, with the empty bands raised by HSE06's shift. Tauc's line is fitted where α is 30,000 to 200,000 per cm, and no gap is given where it ends well below the cells' lowest transitions. The index is at 633 nm, from ε∞ in a finite field, with that spectrum's dispersion.", "check_against_measurements": {"summary": "Against measurements on dense films and bulk glasses of oxides and oxynitrides, this method's mean error, and its root-mean-square error in a change, were: density 1% low and 5% (45 cases); Young's modulus 18% low and 21% (29 cases); index 1% high and 3% (34 cases); dielectric constant κ 3% low and 37% (76 cases); Tauc gap 13% low and 23% (31 cases, and 1 with no value). Over amorphous materials of all sorts, they were 1% high and 2% for 50 bond lengths, and 1% high and 13% for 53 coordination numbers. No formation energy or thermal conductivity was compared.", "properties": {"density": {"bar": "met", "least_change_taken_as_resolved": "12%"}, "Young's modulus": {"bar": "missed, with an error in a change of 21% (23% among films), against a bar of 11% and 64% for predicting no change", "least_change_taken_as_resolved": "26%"}, "refractive index": {"bar": "missed, with an error in a change of 4.1% among films, against a bar of 3.5% and 19% for predicting no change", "least_change_taken_as_resolved": "7%"}, "dielectric constant κ": {"bar": "missed, with an error in a change of 37% (45% among films), against a bar of 15% and 90% for predicting no change", "least_change_taken_as_resolved": "57%"}, "Tauc gap": {"bar": "missed, with an error in a change of 23%, against a bar of 9% and 39% for predicting no change", "least_change_taken_as_resolved": "26%"}, "mean bond length": {"bar": "missed, with an error in a change of 2.7% among films, against a bar of 2% and 22% for predicting no change", "least_change_taken_as_resolved": "4%"}, "mean coordination number": {"bar": "missed, with an error in a change of 13% (15% among films), against a bar of 10% and 69% for predicting no change", "least_change_taken_as_resolved": "17%"}}}, "atoms_in_the_cell": {"Al": 30, "B": 3, "Mg": 10, "N": 5, "O": 52}, "density_g_per_cm3": 2.981, "youngs_modulus_gpa": 141.835, "mean_coordination": 4.442, "mean_bond_length_angstrom": 1.842, "formation_energy_ev_per_atom": -2.931, "static_dielectric_constant": 8.827, "refractive_index": 1.686, "tauc_gap_ev": 5.052, "bulk_modulus_gpa": 112.882, "shear_modulus_gpa": 54.95, "electronic_dielectric_constant": 2.794, "hse06_gap_between_levels_at_gamma_ev": 4.492, "failures": [], "structure_from_the_learned_potential": {"cubic_cell_side_angstrom": 10.349, "positions_angstrom": {"Al": [[3.335, 1.35, 8.662], [8.542, 8.147, 8.282], [8.005, 5.107, 4.783], [1.427, 6.639, 7.369], [8.187, 1.657, 1.612], [6.871, 8.072, 5.633], [8.539, 2.323, 6.062], [9.698, 9.607, 5.816], [0.112, 0.744, 8.364], [4.76, 9.82, 3.677], [5.622, 5.607, 3.862], [6.736, 5.47, 8.995], [9.056, 5.142, 7.638], [5.695, 6.626, 0.787], [1.318, 1.528, 5.958], [1.748, 8.229, 4.273], [2.615, 3.65, 7.875], [5.982, 2.621, 7.549], [7.454, 0.139, 8.987], [9.016, 2.863, 9.344], [0.525, 4.467, 5.444], [3.145, 4.549, 4.735], [0.486, 5.712, 2.988], [3.401, 2.007, 3.286], [2.203, 9.486, 7.677], [5.944, 2.574, 4.146], [10.199, 10.046, 2.749], [7.595, 0.092, 3.887], [8.716, 4.837, 0.577], [3.21, 3.337, 0.879]], "B": [[4.902, 8.785, 1.231], [0.101, 7.561, 9.662], [4.535, 0.859, 0.982]], "Mg": [[3.232, 6.483, 9.592], [5.4, 0.02, 6.383], [2.199, 8.949, 0.394], [1.121, 1.256, 0.794], [7.906, 8.958, 0.836], [3.219, 6.569, 2.045], [5.116, 8.277, 8.642], [1.015, 5.085, 10.195], [0.688, 2.617, 3.379], [3.827, 7.565, 5.908]], "N": [[3.955, 7.917, 0.6], [4.663, 10.072, 1.849], [9.555, 4.605, 9.287], [0.778, 10.257, 6.724], [6.291, 9.464, 4.612]], "O": [[2.685, 2.824, 9.661], [8.231, 3.137, 0.68], [6.944, 6.527, 4.745], [10.307, 2.734, 5.358], [8.486, 8.402, 6.359], [8.695, 0.637, 5.222], [0.142, 5.547, 6.748], [2.838, 5.055, 0.827], [9.84, 1.457, 2.383], [0.116, 7.598, 8.256], [2.072, 1.589, 4.395], [6.963, 8.778, 9.083], [9.235, 7.858, 10.17], [9.001, 2.042, 7.743], [4.683, 1.163, 4.221], [1.769, 10.285, 9.244], [2.109, 2.504, 2.012], [8.369, 4.212, 6.239], [0.27, 9.217, 4.274], [1.564, 7.074, 2.947], [4.24, 2.805, 7.697], [2.171, 5.305, 8.451], [8.515, 9.576, 2.631], [7.854, 6.417, 7.983], [7.217, 5.73, 0.39], [10.151, 5.143, 1.526], [4.347, 0.702, 9.999], [7.664, 0.557, 0.333], [6.335, 0.933, 7.934], [5.485, 8.18, 6.74], [4.205, 5.922, 4.872], [3.425, 8.81, 4.287], [6.62, 2.368, 5.834], [10.228, 1.715, 9.84], [1.246, 7.198, 10.3], [6.192, 8.234, 1.352], [1.173, 9.866, 1.682], [4.255, 3.513, 3.872], [6.827, 3.813, 8.5], [3.684, 0.053, 7.395], [1.551, 4.516, 3.841], [5.22, 6.29, 9.338], [6.76, 4.218, 3.878], [2.872, 7.832, 7.969], [4.458, 2.157, 1.571], [9.066, 9.927, 8.445], [7.143, 1.641, 3.096], [9.637, 5.348, 4.228], [1.827, 7.275, 5.748], [5.068, 5.934, 2.272], [2.259, 4.146, 6.152], [1.722, 2.096, 7.585]]}}, "structure_relaxed_by_dft": {"cubic_cell_side_angstrom": 10.344, "positions_angstrom": {"Al": [[3.335, 1.348, 8.654], [8.538, 8.143, 8.278], [8.0, 5.106, 4.783], [1.423, 6.64, 7.369], [8.181, 1.658, 1.604], [6.863, 8.064, 5.633], [8.539, 2.323, 6.059], [9.689, 9.6, 5.812], [0.105, 0.75, 8.359], [4.767, 9.813, 3.679], [5.618, 5.596, 3.861], [6.723, 5.474, 8.984], [9.052, 5.146, 7.63], [5.682, 6.622, 0.782], [1.322, 1.525, 5.955], [1.75, 8.231, 4.275], [2.613, 3.644, 7.873], [5.974, 2.616, 7.532], [7.445, 0.137, 8.982], [9.028, 2.864, 9.347], [0.528, 4.465, 5.441], [3.146, 4.543, 4.736], [0.483, 5.71, 2.988], [3.399, 2.002, 3.279], [2.194, 9.484, 7.67], [5.944, 2.571, 4.133], [10.2, 10.038, 2.746], [7.598, 0.091, 3.882], [8.709, 4.842, 0.578], [3.215, 3.339, 0.877]], "B": [[4.894, 8.785, 1.225], [0.098, 7.55, 9.666], [4.536, 0.859, 0.979]], "Mg": [[3.224, 6.474, 9.595], [5.395, 0.008, 6.38], [2.196, 8.942, 0.39], [1.13, 1.253, 0.795], [7.896, 8.947, 0.834], [3.212, 6.566, 2.048], [5.097, 8.283, 8.634], [1.016, 5.063, 10.191], [0.684, 2.616, 3.375], [3.828, 7.556, 5.907]], "N": [[3.948, 7.907, 0.607], [4.659, 10.07, 1.849], [9.55, 4.609, 9.282], [0.773, 10.251, 6.723], [6.292, 9.455, 4.608]], "O": [[2.692, 2.828, 9.651], [8.229, 3.139, 0.679], [6.933, 6.521, 4.747], [10.304, 2.734, 5.356], [8.473, 8.404, 6.36], [8.697, 0.644, 5.215], [0.143, 5.551, 6.738], [2.84, 5.055, 0.826], [9.834, 1.453, 2.376], [0.108, 7.59, 8.256], [2.067, 1.583, 4.385], [6.953, 8.77, 9.074], [9.226, 7.847, 10.18], [9.006, 2.044, 7.743], [4.687, 1.164, 4.209], [1.775, 10.283, 9.242], [2.106, 2.512, 2.006], [8.37, 4.208, 6.235], [0.269, 9.211, 4.273], [1.561, 7.072, 2.957], [4.23, 2.79, 7.679], [2.167, 5.3, 8.444], [8.518, 9.564, 2.625], [7.848, 6.416, 7.975], [7.206, 5.73, 0.387], [10.148, 5.134, 1.528], [4.35, 0.694, 9.986], [7.653, 0.552, 0.334], [6.334, 0.928, 7.917], [5.478, 8.172, 6.739], [4.213, 5.909, 4.889], [3.432, 8.799, 4.281], [6.619, 2.369, 5.822], [10.227, 1.709, 9.844], [1.252, 7.182, 10.298], [6.188, 8.227, 1.351], [1.19, 9.865, 1.688], [4.253, 3.509, 3.873], [6.793, 3.822, 8.485], [3.678, 0.05, 7.384], [1.557, 4.52, 3.839], [5.211, 6.298, 9.328], [6.758, 4.212, 3.875], [2.873, 7.83, 7.98], [4.455, 2.166, 1.568], [9.06, 9.919, 8.451], [7.143, 1.637, 3.085], [9.631, 5.343, 4.224], [1.83, 7.292, 5.758], [5.061, 5.939, 2.275], [2.256, 4.142, 6.15], [1.713, 2.094, 7.585]]}}, "run_times": ["melt and quench on the learned potential PET-MAD-S 1.6 (with VASP's single points, to correct its pressure), 6 runs (100 to 102 atoms): 2,723 to 5,704 s each on 4 vCPUs (AMD EPYC, Intel Xeon).", "r²SCAN+rVV10 relaxation in VASP, 6 runs (100 to 102 atoms): 172 to 290 s each on 16 vCPUs (AMD EPYC, Intel Xeon).", "r²SCAN response to a field in VASP, 4 runs (100 atoms): 411 to 915 s each on 16 vCPUs (AMD EPYC, Intel Xeon).", "r²SCAN+rVV10 force constants in VASP, 4 runs (100 atoms): 327 to 554 s each on 16 vCPUs (AMD EPYC, Intel Xeon).", "r²SCAN+rVV10 elastic constants in VASP, 6 runs (100 to 102 atoms): 695 to 1,967 s each on 16 vCPUs (AMD EPYC).", "HSE06 levels in VASP, 4 runs (100 atoms): 70 to 112 s each on 16 vCPUs (AMD EPYC, Intel Xeon).", "r²SCAN optical spectrum in VASP, 4 runs (100 atoms): 416 to 534 s each on 16 vCPUs (AMD EPYC)."]}